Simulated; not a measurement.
{"step": "cyclo[C(CH2)CHCHCHCH]* → cyclo[C(CH)CHCHCHCH]* + H*", "face": "HfN(100)", "about": "Part of a network of reactions for the thermal atomic layer deposition of HfN on itself. The slab was cut from the crystal at rev-vdW-DF2's lattice (a = 4.529 Å), and is 6.9 Å thick, with its lowest 50% of atoms held and Hf and N outermost. In rev-vdW-DF2 it had the lowest surface energy of 6 endings with the film's own formula, of 6 low-index faces that aren't polar, each in its smallest cell. In rev-vdW-DF2's tests of this slab with Cl, CO and an adatom, a finer k-mesh than the energies' moved an energy of adsorption by up to 0.02 eV (1.1%), a wider cell (where the site was the same) by 0.01 eV (0.6%), and more held layers by 0.07 eV (3.0%), where the percentages are of those energies' mean size. Its low work function can bring the program's warning of density in the vacuum, but 7.5 Å more vacuum moved the energies of NH₃, NH₂ and Br by at most 0.001 eV (0.1% of their binding). Vibrations are taken on a rigid slab, so by the reduced mass the stretch of a bond to one of its N, other than H's, can be a quarter or more too low.", "method": "Plane-wave PAW DFT in our DFT code. rev-vdW-DF2 made the structures and vibrations, from starts that learned potentials proposed, and r²SCAN+rVV10, optB88-vdW and RPBE are single points on those structures. optB88-vdW is close kin to rev-vdW-DF2, so their agreement shows little, and RPBE has no dispersion, so it binds large fragments too weakly. A star marks what is adsorbed. Each fragment is alone in its cell on a clean face, where a film that grows is crowded and rough. Energies are electronic, with no zero-point energy unless they say so. The slab is Hf40N40, with its lowest 40 atoms held, in a cell of 1.03 nm² by 22.5 Å, with a dipole correction. Its k-mesh is 2×2 shifted for structures and 3×3 for energies, which are extrapolated from a Gaussian smearing of 0.2 eV. Each energy had a search for lower electronic states. rev-vdW-DF2's also tested for a magnet, and the other methods have spin only where it found one. Wavenumbers are with the slab held still, so by the reduced mass the stretch of a bond to one of its atoms is too low, by up to about half where that atom is much the lighter. Reactants and products are each at their lowest found, and apart, from runs that aren't among those timed here. Free molecules and solids were relaxed in rev-vdW-DF2 too, in cells and meshes of their own, and each method has one cutoff for them and the slab. Atoms count as bonded within 1.22 times the sum of their covalent radii plus 0.1 Å, and hollows of different stacking aren't told apart.", "search": "The learned potential PET-MAD began 18 scans and 40 guesses with the bonds half made, and refined the lowest, which it also tried at 24 other places. Another learned potential climbed from 32 copies of the lowest tops. DFT tried 4 of the lowest paths, and a lower one may exist. Moves between sites and conformers are taken to be faster than the step. One calculator jumped between all these structures, which is the likely cause of any warning on its trajectory's energy.", "known_errors": ["Against 15 barriers of small molecules on Ru, Rh, Ir and NiAl, derived from measurements (three are those of functionals that match molecular beams, one of them RPBE), the mean absolute error was 0.41 eV (46% of the mean size) in rev-vdW-DF2, 0.50 (55%) in r²SCAN+rVV10, 0.35 (39%) in optB88-vdW and 0.16 (18%) in RPBE. On average rev-vdW-DF2 put the 7 from the gas 0.56 eV (77%) too low, the 5 splittings on the surface 0.29 eV (31%) too low and the 3 recombinations 0.28 eV (22%) too high. In rev-vdW-DF2, 29 differences between them of over 0.2 eV (0.87 on average) were 58% off, and 86% had the right sign. So rev-vdW-DF2 missed our pass mark (0.2 eV and 25%, with differences under 50% off and 85% right in sign). RPBE met it. Trends between faces are barely tested. No measured case had a halogen, a precursor or a large ligand, or was on Mo or a silicide.", "A random 162 steps were searched again on PET-MAD alone, about three times as hard and from another seed. In rev-vdW-DF2 its top was over 0.1 eV lower (about 14% of a typical barrier) in 24, and that much higher in 11. Only 10 of the lower ones were converged saddles that lead to the products, and those were at most 0.5 eV lower.", "As a test of the program alone, VASP made r²SCAN+rVV10 single points on the same structures for 1099 steps of smaller fragments without spin. Its barriers differed from our DFT code's by a mean 0.004 eV (0.6% of their mean size), and by at most 0.03."], "outcome": "The top is a saddle that was converged on DFT's forces, with a negative curvature along its mode. DFT relaxations from its two sides gave the structures before and after it. Those could stop at 0.05 eV/Å, so either may be a shelf and no true minimum.", "top_above_the_reactants_eV": {"rev-vdW-DF2": 1.8, "r²SCAN+rVV10": 1.78, "optB88-vdW": 1.75, "RPBE": 1.81, "range": "0.06 eV, 3% of their mean size (0.05 eV without RPBE)"}, "top_above_the_free_molecule_eV": {"rev-vdW-DF2": -1.47, "r²SCAN+rVV10": -2.11, "optB88-vdW": -1.69, "RPBE": -0.19, "range": "1.92 eV, 141% of their mean size (0.64 eV without RPBE)", "signs": "agree"}, "reaction_energy_eV": {"rev-vdW-DF2": 0.88, "r²SCAN+rVV10": 0.63, "optB88-vdW": 0.77, "RPBE": 0.79, "range": "0.25 eV, 33% of their mean size (0.25 eV without RPBE)", "signs": "agree"}, "rates": {"about": "By transition-state theory, at kT/h over the highest in free energy of the top and the two sides, with no tunnelling, diffusion or count of equivalent paths. Where two fragments meet, a constant is per site, and is to be multiplied by both coverages. The adsorbate's atoms vibrate harmonically on a rigid slab, with imaginary modes and those under 50 cm⁻¹ raised to that, which understates the entropy of what is loosely bound.", "°C": [200, 300, 400], "forward": {"rev-vdW-DF2_zero_point_change_to_the_top_eV": -0.13, "rev-vdW-DF2_prefactor_over_the_top_at_300_°C_per_s": "2.5e+12", "log10_rate_constant_per_s": {"rev-vdW-DF2": [-5.4, -2.2, 0.0], "r²SCAN+rVV10": [-5.2, -2.1, 0.1], "optB88-vdW": [-4.8, -1.8, 0.3], "RPBE": [-5.5, -2.3, -0.1], "range": [0.7, 0.5, 0.4], "range_without_RPBE": [0.6, 0.4, 0.3]}}, "backward": {"rev-vdW-DF2_zero_point_change_to_the_top_eV": 0.0, "rev-vdW-DF2_prefactor_over_the_top_at_300_°C_per_s": "9.6e+12", "log10_rate_constant_per_s": {"rev-vdW-DF2": [3.2, 5.0, 6.2], "r²SCAN+rVV10": [0.7, 2.9, 4.4], "optB88-vdW": [2.6, 4.4, 5.7], "RPBE": [2.1, 4.1, 5.4], "range": [2.5, 2.1, 1.8], "range_without_RPBE": [2.5, 2.1, 1.8]}}, "from_the_gas": {"about": "Of an ideal gas that is trapped at every collision, and then either leaves or takes this step, on 15 sites a nm².", "collisions_per_site_and_s_at_10_Pa": [9100.0, 8300.0, 7700.0], "log10_chance_per_collision": {"rev-vdW-DF2": [0.0, 0.0, 0.0], "r²SCAN+rVV10": [0.0, 0.0, 0.0], "optB88-vdW": [0.0, 0.0, 0.0], "RPBE": [-2.0, -2.5, -2.8], "range": [2.0, 2.5, 2.8], "range_without_RPBE": [0.0, 0.0, 0.0]}}}, "in_rev-vdW-DF2": {"apart": {"cyclo[C(CH2)CHCHCHCH]*": "C to 1 Hf (×6)", "cyclo[C(CH)CHCHCHCH]*": "C to 2 Hf; C to 1 Hf (×5)", "H*": "H to 1 Hf"}, "along_the_path": {"before": {"eV_against_the_top_on_the_structures_mesh": -1.66, "parting_C1–H3_Å": 1.1, "bonded": "C to 1 Hf (×6)"}, "top": {"eV_against_the_top_on_the_structures_mesh": 0.0, "parting_C1–H3_Å": 1.93, "bonded": "C to 2 Hf; H to 1 Hf; C to 1 Hf (×5)"}, "after": {"eV_against_the_top_on_the_structures_mesh": -0.34, "parting_C1–H3_Å": 2.99, "bonded": "C to 1 Hf (×6); H to 1 Hf"}}, "at_the_top": {"bonds_to_the_slab_Å": {"C1–Hf(s)": [2.23, 2.84], "H3–Hf(s)": [1.94], "C4–Hf(s)": [2.55], "C5–Hf(s)": [2.48], "C7–Hf(s)": [2.51], "C9–Hf(s)": [2.56], "C11–Hf(s)": [2.55]}, "own_bonds_Å": {"C1–C4": 1.48, "C4–C5": 1.45, "C5–C7": 1.43, "C7–C9": 1.41, "C4–C11": 1.43, "C9–C11": 1.42}, "bader_charge_e": -1.63, "bader_charges_e": {"C1": -0.52, "C4": -0.11, "C5": -0.21, "C7": -0.16, "C9": -0.15, "C11": -0.15}, "work_function_eV": {"clean": 2.87, "with_it": 3.37}, "d_band_centre_of_the_bonded_atoms_when_clean_eV": 1.44, "largest_move_of_a_slab_atom_Å": 0.57, "wavenumbers_cm-1": "758i 92 117 170 242 260 322 387 469 509 579 621 647 748 753 777 824 831 853 911 980 1029 1046 1059 1163 1196 1268 1368 1389 1412 1445 3002 3007 3111 3122 3134", "structure_Å": "C1 0.00 0.00 2.05; H2 0.06 -0.70 2.90; H3 -1.87 -0.50 2.02; C4 -0.14 1.43 2.42; C5 -1.30 2.29 2.40; H6 -2.33 1.91 2.40; C7 -0.90 3.63 2.69; H8 -1.56 4.49 2.79; C9 0.50 3.64 2.86; H10 1.12 4.51 3.07; C11 0.96 2.30 2.69; H12 2.00 1.98 2.73; Hf(s) -1.86 -0.96 0.14; Hf(s) 1.02 -0.02 0.07; Hf(s) 0.01 3.01 0.43"}}, "notes": ["No barrier was sought between the gas and its adsorbed state."], "run_times": ["a search for a fragment's poses with the learned potential PET-MAD (92 atoms): 439 s on 16 vCPUs (Intel Xeon).", "a search for a step's saddles with the learned potential PET-MAD (92 atoms): 623 s on 16 vCPUs (Intel Xeon).", "rev-vdW-DF2 search for a saddle and its ends in our DFT code, with the learned potential PET-MAD choosing the steps, 2 runs (92 atoms): 954 to 2,733 s each on 16 vCPUs (AMD EPYC, Intel Xeon).", "rev-vdW-DF2 relaxation of a slab in our DFT code (80 atoms): 41 s on 16 vCPUs (AMD EPYC).", "rev-vdW-DF2 single point on a slab in our DFT code, with a search for lower electronic states, 3 runs (80 to 92 atoms): 29 to 457 s each on 16 vCPUs (AMD EPYC).", "r²SCAN+rVV10 single point on a slab in our DFT code, with a search for lower electronic states, 2 runs (80 to 92 atoms): 262 to 399 s each on 16 vCPUs (AMD EPYC, Intel Xeon).", "optB88-vdW single point on a slab in our DFT code, with a search for lower electronic states, 2 runs (80 to 92 atoms): 96 to 164 s each on 16 vCPUs (AMD EPYC, Intel Xeon).", "RPBE single point on a slab in our DFT code, with a search for lower electronic states, 2 runs (80 to 92 atoms): 51 to 67 s each on 16 vCPUs (AMD EPYC).", "searches for saddles and their ends with a learned potential, and not DFT (92 atoms): 18 s on one shared H100.", "rev-vdW-DF2 force constants of an adsorbate by finite differences in our DFT code, 2 runs (92 atoms): 825 to 1,627 s each on 16 vCPUs (Intel Xeon)."]}